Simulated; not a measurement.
{"formula": "C10H6CdN10O6", "space_group": "C2/c", "property": "electric field gradients and quadrupole couplings", "method": {"name": "r²SCAN+rVV10", "program": "dft", "known_error": "In our tests on 74 crystals, 83 quadrupole couplings of various elements lay typically 10% from the measured ones, and within 25% four times in five, though small ones can be far off."}, "notes": ["The gradients are for atoms at rest. Vzz is the tensor's principal value of largest size. A coupling is the size of eQVzz/h, for the isotope's tabulated quadrupole moment Q (Stone, IAEA, INDC(NDS)-0833, 2021). A site's number counts its element's sites in the structure's order.", "Our tests had no ²H, and no ¹⁴N in a molecule. Where water or a CH₃, NH₃ or NH₄ group turns, a measured coupling is an average, and can be far smaller.", "The remaining notes are on the crystal's structure and ground state.", "The gap in r²SCAN+rVV10 is typically 20 to 30% too narrow, by our tests."], "caution": "Some of these results are doubtful; see the notes after them.", "structure": {"cell": {"a": 17.902, "b": 6.243, "c": 13.828, "beta": 108.41}, "sites": [["Cd", "4e", 0, 0.2433, 0.25], ["C", "8f", 0.0528, 0.4576, 0.5846], ["C", "8f", 0.1138, 0.4141, 0.6814], ["C", "8f", 0.1661, 0.4839, 0.8508], ["C", "8f", 0.1748, 0.271, 0.6876], ["C", "8f", 0.227, 0.3406, 0.8561], ["O", "8f", 0.0043, 0.048, 0.6386], ["O", "8f", 0.098, 0.1852, 0.9747], ["O", "8f", 0.1131, 0.053, 0.3676], ["N", "8f", 0.0057, 0.4095, 0.4149], ["N", "8f", 0.0597, 0.3653, 0.5005], ["N", "8f", 0.0698, 0.0617, 0.9027], ["N", "8f", 0.1091, 0.4809, 0.2637], ["N", "8f", 0.2314, 0.2338, 0.7747], ["H", "8f", 0.1631, 0.4284, 0.4171], ["H", "8f", 0.1765, 0.1853, 0.6201], ["H", "8f", 0.2264, 0.1852, 0.0725]], "relaxed_in": "r²SCAN+rVV10", "starting_structure": "a measured one from the Crystallography Open Database"}, "values": {"sites": {"Cd": {"Vzz_1e21_V_per_m2": 1.5, "asymmetry": 0.1}, "C1": {"Vzz_1e21_V_per_m2": 2.71, "asymmetry": 0.69}, "C2": {"Vzz_1e21_V_per_m2": 2.04, "asymmetry": 0.86}, "C3": {"Vzz_1e21_V_per_m2": 3.28, "asymmetry": 0.76}, "C4": {"Vzz_1e21_V_per_m2": 3.31, "asymmetry": 0.51}, "C5": {"Vzz_1e21_V_per_m2": 3.51, "asymmetry": 0.57}, "O1": {"Vzz_1e21_V_per_m2": 21.6, "asymmetry": 0.62, "isotope": "17O", "quadrupole_coupling_size_MHz": 13.4, "highest_NQR_line_MHz": 3.76}, "O2": {"Vzz_1e21_V_per_m2": 21.1, "asymmetry": 0.96, "isotope": "17O", "quadrupole_coupling_size_MHz": 13.0, "highest_NQR_line_MHz": 3.47}, "O3": {"Vzz_1e21_V_per_m2": 21.4, "asymmetry": 0.7, "isotope": "17O", "quadrupole_coupling_size_MHz": 13.2, "highest_NQR_line_MHz": 3.68}, "N1": {"Vzz_1e21_V_per_m2": -10.2, "asymmetry": 0.12, "Vzz_axis": "at 69° to its shortest bond (to N)", "isotope": "14N", "quadrupole_coupling_size_MHz": 5.02, "highest_NQR_line_MHz": 3.92}, "N2": {"Vzz_1e21_V_per_m2": -11.8, "asymmetry": 0.18, "Vzz_axis": "at 68° to its shortest bond (to N)", "isotope": "14N", "quadrupole_coupling_size_MHz": 5.83, "highest_NQR_line_MHz": 4.63}, "N3": {"Vzz_1e21_V_per_m2": 0.35, "asymmetry": 0.68, "Vzz_axis": "at 79° to its shortest bond (to O)", "isotope": "14N", "quadrupole_coupling_size_MHz": 0.175, "highest_NQR_line_MHz": 0.161}, "N4": {"Vzz_1e21_V_per_m2": -8.05, "asymmetry": 0.35, "Vzz_axis": "at 57° to its shortest bond (to C)", "isotope": "14N", "quadrupole_coupling_size_MHz": 3.98, "highest_NQR_line_MHz": 3.33}, "N5": {"Vzz_1e21_V_per_m2": -10.9, "asymmetry": 0.5, "Vzz_axis": "at 58° to its shortest bond (to C)", "isotope": "14N", "quadrupole_coupling_size_MHz": 5.38, "highest_NQR_line_MHz": 4.71}, "H1": {"Vzz_1e21_V_per_m2": 2.76, "asymmetry": 0.08, "isotope": "2H", "quadrupole_coupling_size_MHz": 0.191, "highest_NQR_line_MHz": 0.147}, "H2": {"Vzz_1e21_V_per_m2": 2.78, "asymmetry": 0.07, "isotope": "2H", "quadrupole_coupling_size_MHz": 0.192, "highest_NQR_line_MHz": 0.147}, "H3": {"Vzz_1e21_V_per_m2": 2.66, "asymmetry": 0.07, "isotope": "2H", "quadrupole_coupling_size_MHz": 0.184, "highest_NQR_line_MHz": 0.141}}}, "ground_state": {"method": "r²SCAN+rVV10", "program": "dft", "energy_above_hull_meV_per_atom": 535, "magnetic_order": "none"}, "notes_on_the_results": {"notes": ["By Löwdin's projections, N1's p orbital along the axis of Vzz holds 1.58 electrons, and the two across it 1.08 each on average; N2's p orbital along the axis of Vzz holds 1.58 electrons, and the two across it 1.04 each on average; N5's p orbital along the axis of Vzz holds 1.63 electrons, and the two across it 1.10 each on average. These counts move charge from anions to cations, so they compare only between sites with like neighbours, and to about 0.03 electron. In our tests such counts followed large changes of a gradient, but not always those of about 10%.", "Where the asymmetry is near 1, Vzz's sign and axis say little."]}, "run_times": {"this_property": ["r²SCAN+rVV10 single point with electric field gradients (66 atoms, 60 k-points): 27 s on 16 vCPUs (AMD EPYC).", "r²SCAN+rVV10 single point (66 atoms, 60 k-points): 47 s on 16 vCPUs (AMD EPYC).", "Together these used 20 vCPU-minutes."]}}